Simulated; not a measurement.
{"formula": "Ba2Zr3O8", "space_group": "C2/m", "property": "Seebeck coefficient against doping and temperature", "of": {"carriers": "electrons"}, "method": {"name": "Boltzmann equation at a constant relaxation time, on HSE06's bands with spin–orbit coupling, as our own script fitted them to its levels and r²SCAN's", "program": "The DFT code and BoltzTraP2 26.3.1", "known_error": "In our only tests with gaps over 1 eV in r²SCAN, on three oxides and TiCoSb, whose gaps reach 2.2 eV, it fell short of all 14 measured coefficients, typically by a third."}, "notes": ["BoltzTraP2 interpolated the bands from 287 k-points that symmetry leaves distinct, and misses further points near the edges by about 2 meV.", "Each mass is that of one parabolic band with as many electrons and the same conductivity or Seebeck coefficient.", "The values without an axis are for grains of all orientations side by side. In so low a symmetry the axes are the conductivity's principal ones, which are found anew at each doping and temperature.", "While one sign of carrier conducts, the coefficient depends on how the relaxation time changes with energy, and not on its length. The second set of values has scattering in proportion to the density of states, which in doped crystals missed measurements by more, nearly always falling short, and sometimes had the wrong sign.", "Doping only moves the Fermi level in the static crystal's bands, which is crude at 10²¹ per cm³. Phonon drag and polarons are left out, and whether the crystal can be so doped or so heated isn't calculated.", "The remaining notes are on the crystal's structure and ground state.", "The gap in r²SCAN is typically 20 to 30% too narrow, by our tests."], "structure": {"cell": {"a": 12.541, "b": 6.629, "c": 5.563, "beta": 110.55}, "sites": [["Ba", "4i", 0.2814, 0, 0.8352], ["Zr", "2a", 0, 0, 0], ["Zr", "4h", 0, 0.2618, 0.5], ["O", "4i", 0.0912, 0, 0.4027], ["O", "4i", 0.3992, 0, 0.5273], ["O", "8j", 0.0957, 0.2146, 0.8858]], "relaxed_in": "r²SCAN", "starting_structure": "a guess, made by putting other elements into a known structure and scaling its cell"}, "values": {"net_doping_per_cm3": [1e+18, 1e+19, 1e+20, 1e+21], "seebeck_coefficient_microvolt_per_K": {"300 K": [-576, -378, -186, -71], "600 K": [-674, -476, -283, -129], "900 K": [-738, -540, -344, -168]}, "seebeck_coefficient_with_scattering_by_density_of_states_microvolt_per_K": {"300 K": [-536, -339, -149, -7], "600 K": [-610, -412, -217, -60], "900 K": [-667, -469, -273, -107]}, "seebeck_coefficient_by_axis_microvolt_per_K": {"best conducting": {"300 K": [-569, -371, -177, -98], "600 K": [-647, -449, -254, -165], "900 K": [-781, -583, -387, -200]}, "second": {"300 K": [-594, -396, -208, -45], "600 K": [-717, -519, -326, -94], "900 K": [-703, -505, -309, -134]}, "third": {"300 K": [-568, -371, -180, -59], "600 K": [-658, -460, -265, -99], "900 K": [-707, -508, -312, -126]}}, "conductivity_over_relaxation_time_1e18_per_ohm_m_s": {"300 K": [0.019, 0.19, 1.9, 15], "600 K": [0.017, 0.17, 1.7, 14], "900 K": [0.015, 0.15, 1.5, 14]}, "conductivity_over_relaxation_time_by_axis_1e18_per_ohm_m_s": {"best conducting": {"300 K": [0.03, 0.3, 2.9, 20], "600 K": [0.023, 0.23, 2.2, 21], "900 K": [0.02, 0.2, 2.0, 22]}, "second": {"300 K": [0.016, 0.16, 1.7, 17], "600 K": [0.018, 0.18, 1.9, 15], "900 K": [0.018, 0.18, 1.7, 13]}, "third": {"300 K": [0.011, 0.11, 1.1, 7.9], "600 K": [0.0094, 0.094, 0.91, 6.9], "900 K": [0.0075, 0.075, 0.73, 5.8]}}, "fermi_level_above_the_conduction_band_bottom_eV": {"300 K": [-0.11, -0.05, 0.02, 0.16], "600 K": [-0.28, -0.16, -0.03, 0.14], "900 K": [-0.47, -0.29, -0.11, 0.11]}, "conductivity_mass_in_electron_masses": {"300 K": [1.5, 1.5, 1.5, 1.9], "600 K": [1.6, 1.7, 1.7, 1.9], "900 K": [1.9, 1.9, 1.9, 2.1]}, "seebeck_mass_in_electron_masses": {"300 K": [1.9, 1.9, 1.8, 2.4], "600 K": [2.0, 2.0, 2.1, 2.5], "900 K": [2.2, 2.2, 2.2, 2.4]}, "highest_power_factor_over_relaxation_time_1e10_W_per_m_K2_s": {"300 K": 7.5, "600 K": 24, "900 K": 39}, "doping_at_that_power_factor_per_cm3": {"300 K": 1e+21, "600 K": 1e+21, "900 K": 1e+21}, "seebeck_coefficient_at_that_power_factor_microvolt_per_K": {"300 K": -71, "600 K": -129, "900 K": -168}, "with_a_coefficient_of_at_least_100_microvolt_per_K": {"highest_power_factor_over_relaxation_time_1e10_W_per_m_K2_s": {"300 K": 6.8}, "doping_at_that_power_factor_per_cm3": {"300 K": 2e+20}, "seebeck_coefficient_at_that_power_factor_microvolt_per_K": {"300 K": -146}}, "gap_of_these_bands_eV": 5.45}, "ground_state": {"method": "r²SCAN", "program": "dft", "energy_above_hull_meV_per_atom": 91, "magnetic_order": "none"}, "notes_on_the_results": {"notes": ["The bands are r²SCAN's, corrected by a fit to HSE06's own levels at 39 k-points. Near the edges the fit misses a point that is left out of it by about 5 meV, on average.", "The bands have a gap of 5.45 eV, against a gap of 4.40 eV in r²SCAN with spin–orbit coupling.", "Within 0.3 eV of their bottom, the conduction bands have minima at the zone-boundary point k = (0, 0, 0.5) (one valley) and at a point near k = (0, 0, 0.36) (2 valleys, 0.21 eV higher). Here k is in the reciprocal axes of the conventional cell. Valleys with a barrier of under 15 meV between them count as one.", "The highest power factor is sought among the dopings of 10¹⁷ to 10²¹ per cm³ that give the coefficient the carriers' own sign, and leave the Fermi level within 0.5 eV of the gap. At 300, 600 and 900 K it is still rising at one of those limits. At 300 K its coefficient is under 100 μV/K in size, so the carriers' own conduction of heat would leave a poor thermoelectric."]}, "run_times": {"this_property": ["r²SCAN+SOC single point with band energies, 6 runs (13 atoms, 48 k-points): from 10 s (bands at 9 k-points) to 33 s (bands at 92 k-points) on 16 vCPUs (AMD EPYC), summing to 2.1 min.", "Gaussian-process model of a hybrid's correction to the bands, 3 runs: 2 s each on 4 vCPUs (Intel Xeon), summing to 6 s.", "HSE06+SOC single point with band energies, 2 runs (13 atoms, 24 k-points, light settings): 76 s (bands at 12 k-points) and 1.7 min (bands at 18 k-points) on 16 vCPUs (AMD EPYC).", "BoltzTraP2, band interpolation and Boltzmann transport (13 atoms, 13 bands, 287 irreducible k-points): 8 s on 4 vCPUs (Intel Xeon).", "BoltzTraP2, band interpolation and search for valleys (13 atoms, 13 bands, 287 irreducible k-points): 2 s on 4 vCPUs (Intel Xeon).", "Together these used 83 vCPU-minutes."]}}